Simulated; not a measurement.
{"formula": "Ta4CoP", "space_group": "I422", "property": "optical response and colour of a metal", "method": {"name": "r²SCAN", "program": "dft", "known_error": "In our tests on 21 metals, its reflectance near 633 nm missed the measured one by 4 percentage points in the median, but by 19 to 28 in copper, TiN and AuAl₂, and in an earlier test by 38 in VN."}, "notes": ["The spectrum is that of independent particles, without local fields or spin–orbit coupling. The free electrons' damping isn't calculated, but taken as 0.1 eV. The transitions between bands are smeared by 0.1 eV, and their lifetimes, which would smooth peaks and dips, are left out.", "A reflectance is a flat surface's at normal incidence, and the colour is that of its mirror reflection in daylight. They and ε are means over polarisations. The film is free-standing and has that mean ε, and the sunlight is AM1.5G. The sphere is far smaller than the wavelength, and a value for a range is a mean over photon energy. The dip is the lowest clear local minimum from 390 to 750 nm, and its place is only rough.", "The lowest plasmon is taken as the first energy at which ε₁ rises through zero with an ε₂ under 2, or under 5 if that zero is sharp. The strongest peak of energy loss can lie far higher. Over 8 eV ε₁ often grazes zero, so the plasmon can be many eV wide, and another zero could have counted. Its energy hasn't been tested against measurement."], "values": {"unscreened_plasma_energy_of_free_electrons_eV": 1.8, "least_unscreened_plasma_energy_over_polarisations_eV": 1.67, "polarisation_of_plasmon_and_onset": "along c", "lowest_plasmon_eV": 21.67, "interband_onset_eV": null, "reflectance_percent": {"450 nm": 53, "550 nm": 52, "633 nm": 54, "650 nm": 55}, "permittivity_at_633_nm": {"ε1": 3.7, "ε2": 23}, "dip_in_reflectance": {"wavelength_nm": 490, "reflectance_percent": 49}, "interband_ε2": {"0.5 eV": 56, "0.75 eV": 52, "1 eV": 55, "1.25 eV": 35, "1.5 eV": 33, "2 eV": 23, "3 eV": 17, "5 eV": 12}, "colour_CIELAB": {"L*": 77, "a*": 2, "b*": 1, "C*": 2}, "sunlight_absorbed_by_an_opaque_piece_percent": 43, "daylight_through_a_10_nm_film_percent": 20, "width_of_hyperbolic_range_eV": 0.0, "absorption_of_a_small_sphere_in_water_um2_per_um3": {"400 to 700 nm": 12, "700 to 1350 nm": 3.9}, "mean_interband_ε2_from_800_to_2500_nm": 44}, "structure": {"cell": {"a": 6.112, "c": 4.93}, "sites": [["Ta", "8j", 0.161, 0.661, 0.25], ["Co", "2a", 0, 0, 0], ["P", "2b", 0, 0, 0.5]], "relaxed_in": "r²SCAN", "starting_structure": "a guess, made by putting other elements into another crystal's structure, and relaxing or resizing it with learned potentials"}, "ground_state": {"method": "r²SCAN", "program": "dft", "energy_above_hull_meV_per_atom": 0, "magnetic_order": "none"}, "notes_on_the_results": {"notes": ["The free electrons' plasma energy is 1.80 eV (1.7 across c and 2.0 along c). The plasmon is given for light polarised along c, where the crystal conducts best. That polarisation's ε₁ first rises through zero at 0.11 eV, but with an ε₂ of 241 that is too damped to count as a plasmon. The lowest zero that is sharp, or has little loss, is the plasmon at 21.67 eV.", "For light polarised along c, the ε₂ of the transitions between bands is already over 1 at 0.3 eV, the lowest energy that is looked at, so no onset is given. A clear window, in which it stays under 1 just above the plasmon, is looked for only where the plasmon lies under 5 eV.", "The absorption of a small sphere of it in water has no strong, clear peak between 0.5 and 5 eV, but rises to 39 μm² per μm³ by 5 eV. The sphere's plasmon needs ε₁ near −3.5 and a small ε₂.", "From 4.33 eV to 4.56 eV, ε₁ is negative for one polarisation and positive for another, and that is the widest of several such stretches. But to count as hyperbolic it has to be larger in size than ε₂ in both, and no such range is 0.05 eV wide. Within that stretch it comes nearest at 4.40 eV, where ε is 1.3 + 16i across c and −1.4 + 15i along c."]}, "run_times": {"this_property": ["r²SCAN single point with independent-particle optics (6 atoms, 9×9×9 k-mesh, 92 bands, k·p interpolation between the k-points): 67 s on 4 vCPUs (AMD EPYC)."]}}